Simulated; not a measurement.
{"formula": "SrMn5As3", "space_group": "Cmcm", "property": "band gap", "method": {"name": "HSE06, without phonons or spin–orbit coupling", "program": "dft", "known_error": "In our tests HSE06 closed several narrow gaps, of up to 0.3 eV, and an optical one of 0.75 eV. A zero can also be false where the real crystal has a lower symmetry."}, "notes": ["The run keeps the crystal's symmetry, so it could miss a gap that needs orbitals or charges to order.", "The remaining notes are on the crystal's structure and ground state.", "r²SCAN can give a metal moments that are too large, or that the real one lacks, and can choose the wrong order.", "r²SCAN's large moments on Mn made several metals' volumes over 5% too large in our tests."], "values": {"band_gap_eV": 0.0}, "structure": {"cell": {"a": 4.049, "b": 13.157, "c": 12.271}, "sites": [["Sr", "4c", 0, 0.1605, 0.25], ["Mn", "4a", 0, 0, 0], ["Mn", "8f", 0, 0.1923, 0.556], ["Mn", "8f", 0, 0.4429, 0.1418], ["As", "4c", 0, 0.8795, 0.25], ["As", "8f", 0, 0.3782, 0.5533]], "relaxed_in": "r²SCAN", "starting_structure": "a guess, made by putting other elements into another crystal's structure, and relaxing or resizing it with learned potentials"}, "ground_state": {"method": "r²SCAN", "program": "dft", "energy_above_hull_meV_per_atom": 97, "band_gap_eV": 0.0, "magnetic_order": "antiferromagnetic"}, "run_times": {"this_property": ["HSE06 single point with band energies (36 atoms, 12 k-points, bands at 12 k-points, spin-polarised): 3.6 min on 32 vCPUs (Intel Xeon).", "HSE06 single point (36 atoms, 12 k-points, spin-polarised): 99 s on 32 vCPUs (Intel Xeon).", "Together these used 2.8 vCPU-hours."]}}